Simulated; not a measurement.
{"formula": "K2UO2I4", "space_group": "C2/m", "property": "effective masses", "method": {"name": "r²SCAN+rVV10 without spin–orbit coupling or phonons, as the bare bands' conductivity masses, averaged over each edge's carriers at 300 K", "program": "The DFT code and BoltzTraP2 26.3.1"}, "notes": ["A carrier's mass is the harmonic mean over directions.", "The distance to the next band is the least at one k-point, among the states within 0.1 eV of the edge.", "Values are capped at 50 mₑ. A heavier mass is only rough, and the interpolation's noise can make it far too light.", "In reality an actinide's 5f bands are much changed by spin–orbit coupling and by correlation, which are left out, so the figures for any edge that is made of them are only a rough guide.", "Coordinates of k are in the reciprocal axes of the conventional cell.", "The remaining notes are on the crystal's structure and ground state.", "Where empty 5f levels set the gap, that in r²SCAN+rVV10 can be far narrower than a hybrid functional's, and we haven't tested it against measurement.", "With spin–orbit coupling a gap in r²SCAN+rVV10 is usually too narrow, so it needn't be nearer the real one than the gap without."], "caution": "Some of these results are doubtful; see the notes after them.", "values": {"electron_mass_mₑ": 23, "electron_masses_by_direction_mₑ": {"along b": 9.6, "at 25° from [101]": 49, "at 12° from [10−1]": "over 50"}, "electron_density_of_states_mass_mₑ": 28, "effective_density_of_conduction_states_at_300_K_per_cm3": 3.7e+21, "conduction_bottom_at": "zone-boundary point k = (0.5, 0.5, 0)", "distance_to_the_next_conduction_band_eV": 0.0, "hole_mass_mₑ": 1.4, "hole_masses_by_direction_mₑ": {"along b": 1.1, "at 19° from a": 1.6, "at 19° from the normal to the ab plane": 1.9}, "hole_density_of_states_mass_mₑ": 2.9, "effective_density_of_valence_states_at_300_K_per_cm3": 1.2e+20, "valence_top_at": "zone-boundary point k = (0, 0, 0.5)", "distance_to_the_next_valence_band_eV": 0.01}, "structure": {"cell": {"a": 12.244, "b": 8.41, "c": 6.029, "beta": 91.16}, "sites": [["K", "4i", 0.3571, 0, 0.2414], ["U", "2a", 0, 0, 0], ["O", "4i", 0.1054, 0, 0.8051], ["I", "8j", 0.1237, 0.2609, 0.2555]], "relaxed_in": "r²SCAN+rVV10", "starting_structure": "a calculated one from the Alexandria database"}, "ground_state": {"method": "r²SCAN+rVV10", "program": "dft", "energy_above_hull_meV_per_atom": 83, "magnetic_order": "none"}, "notes_on_the_results": {"notes": ["Electrons, whose edge lies at the zone-boundary point k = (0.5, 0.5, 0): 9.64 mₑ along b, 49.0 at 25° from [101] and 220 at 12° from [10−1], with a harmonic mean of 23.3. Their density-of-states mass, with all bands and valleys, is 27.9 mₑ. At the edge's own wavevector, the next band lies 0.03 eV higher. Among the states within 0.1 eV of the edge, that vertical distance falls to zero.", "A check of the slopes at some points suggests that the interpolation makes the electrons about 9% too heavy."], "on_the_method": {"known_error": "We have no test on bands as narrow as its electrons', whose masses depend strongly on the functional, and whose real carriers often hop as small polarons."}}, "run_times": {"this_property": ["r²SCAN+rVV10 single point with band energies, 5 runs (9 atoms, 30 k-points): from 12 s (bands at 57 k-points) to 26 s (bands at 260 k-points) on 16 vCPUs (Intel Xeon), summing to 90 s.", "r²SCAN+rVV10 single point with band energies (9 atoms, 30 k-points, bands at 2 k-points): 14 s on 4 vCPUs (Intel Xeon).", "BoltzTraP2, band interpolation and Boltzmann transport (9 atoms, 8 bands, 568 irreducible k-points): 7 s on 4 vCPUs (AMD EPYC).", "Together these used 25 vCPU-minutes."]}}